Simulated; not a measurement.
{"formula": "Hf(H2PO4)(PO4)·2H2O", "space_group": "P2_1", "property": "Raman spectrum", "method": {"name": "harmonic modes at Γ, from force constants by displacements in r²SCAN+rVV10, and Born charges and Raman tensors by perturbation theory in r²SCAN, with Placzek's formula for a powder's areas at 532 nm and 300 K, off resonance", "program": "The DFT code, with our own scripts for the modes, their symmetries and their areas", "known_error": "In our tests on 40 insulators, half of 110 measured Raman lines were met within 1.4%, and nine in ten within 7%; the line of largest area was the one that is measured strongest in 8 of 10 crystals (whose spectra we took from memory), and no efficiency was set against a measured one."}, "notes": ["Strongest means of largest area. Widths aren't calculated, and a narrow line may stand taller.", "Only a few kinds of bond are examined in naming a mode's motion, so it may also stretch others.", "Stability away from Γ wasn't calculated.", "The values leave out spin–orbit coupling.", "The remaining notes are on the crystal's structure and ground state.", "The gap in r²SCAN+rVV10 is typically 20 to 30% too narrow, by our tests."], "caution": "Some of these results are doubtful; see the notes after them.", "values": {"lines_allowed_by_symmetry": 111, "strongest_line_cm-1": 3383, "strongest_line_percent_of_area": 11, "strongest_line_efficiency_1e-9_per_cm_per_sr": 31, "total_efficiency_1e-9_per_cm_per_sr": 270, "lines": [{"frequency_cm-1": 48, "symmetry": "A", "area_percent_of_strongest": null, "kinetic_energy_and_motion": "O 72%"}, {"frequency_cm-1": 53, "symmetry": "B", "area_percent_of_strongest": 2, "kinetic_energy_and_motion": "O 89%"}, {"frequency_cm-1": 57, "symmetry": "A", "area_percent_of_strongest": 1, "kinetic_energy_and_motion": "O 49%, Hf 37%"}, {"frequency_cm-1": 62, "symmetry": "B", "area_percent_of_strongest": 21, "kinetic_energy_and_motion": "O 70%, P 20%; shifts H₂PO₄ groups"}, {"frequency_cm-1": 78, "symmetry": "A", "area_percent_of_strongest": 45, "kinetic_energy_and_motion": "O 43%, Hf 41%"}, {"frequency_cm-1": 88, "symmetry": "B", "area_percent_of_strongest": 5, "kinetic_energy_and_motion": "O 55%, Hf 40%"}, {"frequency_cm-1": 89, "symmetry": "A", "area_percent_of_strongest": 14, "kinetic_energy_and_motion": "O 85%; shifts H₂O groups"}, {"frequency_cm-1": 90, "symmetry": "B", "area_percent_of_strongest": 7, "kinetic_energy_and_motion": "O 75%"}, {"frequency_cm-1": 106, "symmetry": "A", "area_percent_of_strongest": 4, "kinetic_energy_and_motion": "O 82%"}, {"frequency_cm-1": 108, "symmetry": "B", "area_percent_of_strongest": 5, "kinetic_energy_and_motion": "O 89%"}, {"frequency_cm-1": 116, "symmetry": "A", "area_percent_of_strongest": "<1", "kinetic_energy_and_motion": "O 85%"}, {"frequency_cm-1": 116, "symmetry": "B", "area_percent_of_strongest": 2, "kinetic_energy_and_motion": "O 85%"}, {"frequency_cm-1": 125, "symmetry": "A", "area_percent_of_strongest": 2, "kinetic_energy_and_motion": "O 66%, P 17%"}, {"frequency_cm-1": 128, "symmetry": "B", "area_percent_of_strongest": 5, "kinetic_energy_and_motion": "O 76%"}, {"frequency_cm-1": 142, "symmetry": "B", "area_percent_of_strongest": 6, "kinetic_energy_and_motion": "O 65%, Hf 17%, P 16%"}, {"frequency_cm-1": 156, "symmetry": "B", "area_percent_of_strongest": 2, "kinetic_energy_and_motion": "O 84%"}, {"frequency_cm-1": 158, "symmetry": "A", "area_percent_of_strongest": 2, "kinetic_energy_and_motion": "O 90%"}, {"frequency_cm-1": 159, "symmetry": "B", "area_percent_of_strongest": "<1", "kinetic_energy_and_motion": "O 85%"}, {"frequency_cm-1": 161, "symmetry": "A", "area_percent_of_strongest": 9, "kinetic_energy_and_motion": "O 72%, H 23%; shifts H₂O groups"}, {"frequency_cm-1": 168, "symmetry": "B", "area_percent_of_strongest": 3, "kinetic_energy_and_motion": "O 79%"}, {"frequency_cm-1": 169, "symmetry": "A", "area_percent_of_strongest": 5, "kinetic_energy_and_motion": "O 69%, H 16%; shifts H₂O groups"}, {"frequency_cm-1": 180, "symmetry": "A", "area_percent_of_strongest": 6, "kinetic_energy_and_motion": "O 65%, Hf 30%"}, {"frequency_cm-1": 193, "symmetry": "B", "area_percent_of_strongest": "<1", "kinetic_energy_and_motion": "O 87%; shifts H₂O groups"}, {"frequency_cm-1": 214, "symmetry": "A", "area_percent_of_strongest": 1, "kinetic_energy_and_motion": "O 95%; turns PO₄ groups"}, {"frequency_cm-1": 217, "symmetry": "B", "area_percent_of_strongest": 1, "kinetic_energy_and_motion": "O 78%"}, {"frequency_cm-1": 221, "symmetry": "A", "area_percent_of_strongest": "<1", "kinetic_energy_and_motion": "O 84%"}, {"frequency_cm-1": 226, "symmetry": "A", "area_percent_of_strongest": 3, "kinetic_energy_and_motion": "O 74%"}, {"frequency_cm-1": 231, "symmetry": "B", "area_percent_of_strongest": 3, "kinetic_energy_and_motion": "O 63%, Hf 26%"}, {"frequency_cm-1": 233, "symmetry": "A", "area_percent_of_strongest": 9, "kinetic_energy_and_motion": "O 75%"}, {"frequency_cm-1": 243, "symmetry": "B", "area_percent_of_strongest": 3, "kinetic_energy_and_motion": "O 71%"}, {"frequency_cm-1": 254, "symmetry": "A", "area_percent_of_strongest": 16, "kinetic_energy_and_motion": "O 80%"}, {"frequency_cm-1": 256, "symmetry": "B", "area_percent_of_strongest": 4, "kinetic_energy_and_motion": "O 78%, P 17%"}, {"frequency_cm-1": 263, "symmetry": "A", "area_percent_of_strongest": 8, "kinetic_energy_and_motion": "O 67%, Hf 15%"}, {"frequency_cm-1": 285, "symmetry": "A", "area_percent_of_strongest": 32, "kinetic_energy_and_motion": "O 70%, Hf 16%"}, {"frequency_cm-1": 296, "symmetry": "B", "area_percent_of_strongest": "<1", "kinetic_energy_and_motion": "O 58%, Hf 25%"}, {"frequency_cm-1": 329, "symmetry": "A", "area_percent_of_strongest": 1, "kinetic_energy_and_motion": "O 88%"}, {"frequency_cm-1": 329, "symmetry": "B", "area_percent_of_strongest": 2, "kinetic_energy_and_motion": "O 73%, H 22%"}, {"frequency_cm-1": 334, "symmetry": "A", "area_percent_of_strongest": 3, "kinetic_energy_and_motion": "O 86%; shifts H₂O groups"}, {"frequency_cm-1": 351, "symmetry": "A", "area_percent_of_strongest": "<1", "kinetic_energy_and_motion": "O 95%; bends PO₄ groups"}, {"frequency_cm-1": 353, "symmetry": "B", "area_percent_of_strongest": "<1", "kinetic_energy_and_motion": "O 74%, H 21%"}, {"frequency_cm-1": 363, "symmetry": "B", "area_percent_of_strongest": 8, "kinetic_energy_and_motion": "O 83%"}, {"frequency_cm-1": 372, "symmetry": "A", "area_percent_of_strongest": 4, "kinetic_energy_and_motion": "O 87%; bends H₂PO₄ groups"}, {"frequency_cm-1": 387, "symmetry": "B", "area_percent_of_strongest": "<1", "kinetic_energy_and_motion": "O 55%, H 43%"}, {"frequency_cm-1": 399, "symmetry": "B", "area_percent_of_strongest": 3, "kinetic_energy_and_motion": "O 94%"}, {"frequency_cm-1": 403, "symmetry": "A", "area_percent_of_strongest": 7, "kinetic_energy_and_motion": "O 84%; bends H₂PO₄ groups"}, {"frequency_cm-1": 414, "symmetry": "A", "area_percent_of_strongest": 8, "kinetic_energy_and_motion": "O 58%, H 38%"}, {"frequency_cm-1": 415, "symmetry": "B", "area_percent_of_strongest": 1, "kinetic_energy_and_motion": "O 94%"}, {"frequency_cm-1": 425, "symmetry": "B", "area_percent_of_strongest": "<1", "kinetic_energy_and_motion": "O 95%; bends PO₄ groups"}, {"frequency_cm-1": 429, "symmetry": "A", "area_percent_of_strongest": 8, "kinetic_energy_and_motion": "O 83%; bends PO₄ groups"}, {"frequency_cm-1": 499, "symmetry": "B", "area_percent_of_strongest": 1, "kinetic_energy_and_motion": "O 66%, P 22%; bends H₂PO₄ groups"}, {"frequency_cm-1": 508, "symmetry": "A", "area_percent_of_strongest": 7, "kinetic_energy_and_motion": "O 74%, P 19%; bends H₂PO₄ groups"}, {"frequency_cm-1": 517, "symmetry": "B", "area_percent_of_strongest": "<1", "kinetic_energy_and_motion": "O 53%, H 33%; bends H₂PO₄ groups"}, {"frequency_cm-1": 521, "symmetry": "A", "area_percent_of_strongest": 11, "kinetic_energy_and_motion": "O 69%, P 22%; bends H₂PO₄ groups"}, {"frequency_cm-1": 526, "symmetry": "B", "area_percent_of_strongest": "<1", "kinetic_energy_and_motion": "H 49%, O 40%"}, {"frequency_cm-1": 531, "symmetry": "A", "area_percent_of_strongest": 1, "kinetic_energy_and_motion": "O 51%, P 36%; bends PO₄ groups"}, {"frequency_cm-1": 537, "symmetry": "A", "area_percent_of_strongest": "<1", "kinetic_energy_and_motion": "H 70%, O 21%; turns H₂O groups"}, {"frequency_cm-1": 553, "symmetry": "B", "area_percent_of_strongest": "<1", "kinetic_energy_and_motion": "O 53%, P 28%, H 17%; bends H₂PO₄ groups"}, {"frequency_cm-1": 566, "symmetry": "B", "area_percent_of_strongest": "<1", "kinetic_energy_and_motion": "O 64%, P 31%; bends PO₄ groups"}, {"frequency_cm-1": 576, "symmetry": "A", "area_percent_of_strongest": 9, "kinetic_energy_and_motion": "O 59%, P 27%; bends H₂PO₄ groups"}, {"frequency_cm-1": 594, "symmetry": "B", "area_percent_of_strongest": "<1", "kinetic_energy_and_motion": "O 57%, P 41%; bends PO₄ groups"}, {"frequency_cm-1": 602, "symmetry": "A", "area_percent_of_strongest": "<1", "kinetic_energy_and_motion": "O 59%, P 37%; bends PO₄ groups"}, {"frequency_cm-1": 617, "symmetry": "B", "area_percent_of_strongest": "<1", "kinetic_energy_and_motion": "H 61%, O 27%; turns H₂O groups"}, {"frequency_cm-1": 637, "symmetry": "A", "area_percent_of_strongest": 12, "kinetic_energy_and_motion": "O 64%, P 27%; bends PO₄ groups"}, {"frequency_cm-1": 645, "symmetry": "B", "area_percent_of_strongest": "<1", "kinetic_energy_and_motion": "O 41%, H 41%, P 19%"}, {"frequency_cm-1": 664, "symmetry": "A", "area_percent_of_strongest": "<1", "kinetic_energy_and_motion": "H 90%; turns H₂O groups"}, {"frequency_cm-1": 684, "symmetry": "B", "area_percent_of_strongest": "<1", "kinetic_energy_and_motion": "H 77%, O 18%"}, {"frequency_cm-1": 713, "symmetry": "A", "area_percent_of_strongest": 2, "kinetic_energy_and_motion": "H 92%; turns H₂O groups"}, {"frequency_cm-1": 718, "symmetry": "A", "area_percent_of_strongest": "<1", "kinetic_energy_and_motion": "H 87%; turns H₂O groups"}, {"frequency_cm-1": 725, "symmetry": "B", "area_percent_of_strongest": "<1", "kinetic_energy_and_motion": "H 90%; turns H₂O groups"}, {"frequency_cm-1": 875, "symmetry": "A", "area_percent_of_strongest": "<1", "kinetic_energy_and_motion": "H 95%"}, {"frequency_cm-1": 881, "symmetry": "B", "area_percent_of_strongest": "<1", "kinetic_energy_and_motion": "H 94%; bends H₂PO₄ groups"}, {"frequency_cm-1": 912, "symmetry": "A", "area_percent_of_strongest": 2, "kinetic_energy_and_motion": "H 91%; turns H₂O groups"}, {"frequency_cm-1": 927, "symmetry": "B", "area_percent_of_strongest": 2, "kinetic_energy_and_motion": "O 77%; stretches P–O symmetrically"}, {"frequency_cm-1": 929, "symmetry": "A", "area_percent_of_strongest": 31, "kinetic_energy_and_motion": "O 64%, H 24%; stretches P–O symmetrically"}, {"frequency_cm-1": 935, "symmetry": "B", "area_percent_of_strongest": "<1", "kinetic_energy_and_motion": "H 84%"}, {"frequency_cm-1": 947, "symmetry": "A", "area_percent_of_strongest": 8, "kinetic_energy_and_motion": "H 67%, O 31%"}, {"frequency_cm-1": 990, "symmetry": "B", "area_percent_of_strongest": 2, "kinetic_energy_and_motion": "H 82%; turns H₂O groups"}, {"frequency_cm-1": 1015, "symmetry": "A", "area_percent_of_strongest": 10, "kinetic_energy_and_motion": "O 60%, P 39%; stretches P–O antisymmetrically"}, {"frequency_cm-1": 1018, "symmetry": "B", "area_percent_of_strongest": 2, "kinetic_energy_and_motion": "O 51%, P 38%; stretches P–O antisymmetrically"}, {"frequency_cm-1": 1024, "symmetry": "B", "area_percent_of_strongest": 3, "kinetic_energy_and_motion": "O 62%, P 36%; stretches P–O antisymmetrically"}, {"frequency_cm-1": 1024, "symmetry": "A", "area_percent_of_strongest": 6, "kinetic_energy_and_motion": "O 57%, P 39%; stretches P–O antisymmetrically"}, {"frequency_cm-1": 1034, "symmetry": "B", "area_percent_of_strongest": 2, "kinetic_energy_and_motion": "O 65%, P 35%; stretches P–O antisymmetrically"}, {"frequency_cm-1": 1037, "symmetry": "A", "area_percent_of_strongest": 30, "kinetic_energy_and_motion": "O 64%, P 36%; stretches P–O antisymmetrically"}, {"frequency_cm-1": 1062, "symmetry": "A", "area_percent_of_strongest": 39, "kinetic_energy_and_motion": "O 62%, P 36%; stretches P–O antisymmetrically"}, {"frequency_cm-1": 1072, "symmetry": "B", "area_percent_of_strongest": 6, "kinetic_energy_and_motion": "O 75%, P 22%; stretches P–O"}, {"frequency_cm-1": 1078, "symmetry": "B", "area_percent_of_strongest": 2, "kinetic_energy_and_motion": "O 85%; stretches P–O"}, {"frequency_cm-1": 1085, "symmetry": "A", "area_percent_of_strongest": 24, "kinetic_energy_and_motion": "O 74%, P 23%; stretches P–O"}, {"frequency_cm-1": 1095, "symmetry": "A", "area_percent_of_strongest": 20, "kinetic_energy_and_motion": "O 78%, P 20%; stretches P–O"}, {"frequency_cm-1": 1102, "symmetry": "B", "area_percent_of_strongest": 4, "kinetic_energy_and_motion": "O 62%, P 37%; stretches P–O antisymmetrically"}, {"frequency_cm-1": 1146, "symmetry": "A", "area_percent_of_strongest": 14, "kinetic_energy_and_motion": "O 70%, P 26%; stretches P–O"}, {"frequency_cm-1": 1222, "symmetry": "B", "area_percent_of_strongest": "<1", "kinetic_energy_and_motion": "O 65%, P 31%; stretches P–O antisymmetrically"}, {"frequency_cm-1": 1236, "symmetry": "A", "area_percent_of_strongest": 1, "kinetic_energy_and_motion": "H 92%; bends H₂PO₄ groups"}, {"frequency_cm-1": 1264, "symmetry": "B", "area_percent_of_strongest": "<1", "kinetic_energy_and_motion": "H 91%; bends H₂PO₄ groups"}, {"frequency_cm-1": 1296, "symmetry": "B", "area_percent_of_strongest": "<1", "kinetic_energy_and_motion": "H 88%; bends H₂PO₄ groups"}, {"frequency_cm-1": 1304, "symmetry": "A", "area_percent_of_strongest": 2, "kinetic_energy_and_motion": "H 90%; bends H₂PO₄ groups"}, {"frequency_cm-1": 1570, "symmetry": "A", "area_percent_of_strongest": 3, "kinetic_energy_and_motion": "H 93%; bends H₂O groups"}, {"frequency_cm-1": 1574, "symmetry": "B", "area_percent_of_strongest": 1, "kinetic_energy_and_motion": "H 93%; bends H₂O groups"}, {"frequency_cm-1": 1655, "symmetry": "B", "area_percent_of_strongest": "<1", "kinetic_energy_and_motion": "H 94%; bends H₂O groups"}, {"frequency_cm-1": 1656, "symmetry": "A", "area_percent_of_strongest": "<1", "kinetic_energy_and_motion": "H 94%; bends H₂O groups"}, {"frequency_cm-1": 2933, "symmetry": "A", "area_percent_of_strongest": 26, "kinetic_energy_and_motion": "H 93%; stretches O–H"}, {"frequency_cm-1": 2936, "symmetry": "B", "area_percent_of_strongest": 15, "kinetic_energy_and_motion": "H 93%; stretches O–H"}, {"frequency_cm-1": 3081, "symmetry": "B", "area_percent_of_strongest": 16, "kinetic_energy_and_motion": "H 94%; stretches O–H"}, {"frequency_cm-1": 3087, "symmetry": "A", "area_percent_of_strongest": 81, "kinetic_energy_and_motion": "H 94%; stretches O–H"}, {"frequency_cm-1": 3383, "symmetry": "A", "area_percent_of_strongest": 100, "kinetic_energy_and_motion": "H 95%; stretches O–H"}, {"frequency_cm-1": 3421, "symmetry": "B", "area_percent_of_strongest": 2, "kinetic_energy_and_motion": "H 95%; stretches O–H"}, {"frequency_cm-1": 3534, "symmetry": "B", "area_percent_of_strongest": 10, "kinetic_energy_and_motion": "H 96%; stretches O–H symmetrically"}, {"frequency_cm-1": 3548, "symmetry": "A", "area_percent_of_strongest": 19, "kinetic_energy_and_motion": "H 96%; stretches O–H symmetrically"}, {"frequency_cm-1": 3572, "symmetry": "A", "area_percent_of_strongest": 11, "kinetic_energy_and_motion": "H 93%; stretches O–H antisymmetrically"}, {"frequency_cm-1": 3574, "symmetry": "B", "area_percent_of_strongest": 8, "kinetic_energy_and_motion": "H 92%; stretches O–H antisymmetrically"}, {"frequency_cm-1": 3611, "symmetry": "B", "area_percent_of_strongest": 6, "kinetic_energy_and_motion": "H 94%; stretches O–H"}, {"frequency_cm-1": 3617, "symmetry": "A", "area_percent_of_strongest": 35, "kinetic_energy_and_motion": "H 94%; stretches O–H"}], "optical_modes_by_where_symmetry_allows_them": {"Raman and infrared": "56A + 55B"}, "mean_electronic_permittivity": 2.46}, "structure": {"cell": {"a": 5.355, "b": 6.568, "c": 12.217, "beta": 100.97}, "sites": [["Hf", "2a", 0.1819, -0.0028, 0.3701], ["H", "2a", -0.0567, 0.1453, 0.9717], ["H", "2a", 0.0057, 0.0756, 0.0953], ["H", "2a", 0.1091, 0.4045, 0.1289], ["H", "2a", 0.168, 0.5719, 0.2223], ["H", "2a", 0.3554, 0.074, 0.0399], ["H", "2a", 0.5158, 0.9059, 0.8141], ["P", "2a", 0.2453, 0.4961, 0.4421], ["P", "2a", 0.3802, 0.5879, 0.8069], ["O", "2a", 0.0827, 0.5003, 0.5322], ["O", "2a", 0.1129, 0.5022, 0.7727], ["O", "2a", 0.0661, 0.1637, 0.0418], ["O", "2a", 0.1855, 0.6821, 0.3651], ["O", "2a", 0.186, 0.3077, 0.3689], ["O", "2a", 0.2131, 0.5244, 0.1529], ["O", "2a", 0.3548, 0.8238, 0.7952], ["O", "2a", 0.4655, 0.5287, 0.9324], ["O", "2a", 0.4298, 0.0042, 0.259], ["O", "2a", 0.4733, -0.0029, 0.5027]], "relaxed_in": "r²SCAN+rVV10", "starting_structure": "a calculated one from the Materials Project"}, "ground_state": {"method": "r²SCAN+rVV10", "program": "dft", "energy_above_hull_meV_per_atom": 12, "magnetic_order": "none"}, "notes_on_the_results": {"notes": ["Its lines under 50 cm⁻¹ aren't counted among the strongest, in the shares or in the efficiencies. They lie close to the laser's own line, and their areas go nearly as the inverse square of an unsure frequency. As calculated, and in percent of the strongest line above 50 cm⁻¹, the area is 17 at 48 cm⁻¹.", "The line at 3087 cm⁻¹ is 81% as strong as the strongest, so a small error could make them change places.", "In the vibration at 3383 cm⁻¹, with the largest move of an atom taken as 0.1 Å, the first-order changes of length include −0.01 to +0.11 Å for O–H (0.97 to 1.01 Å long, and changing most at 0.98).", "For the three strongest lines above 50 cm⁻¹, the sites with at least 15% of the kinetic energy are: H1 (76%) in the A line at 3383 cm⁻¹; H5 (88%) in the A line at 3087 cm⁻¹; Hf (41%) in the A line at 78 cm⁻¹. An element's sites are numbered in the structure's order.", "Polar modes are given at their transverse frequencies, with only the Raman area that is scattered within about 15 cm⁻¹ of those. Their longitudinal and oblique waves scatter at other frequencies, up to 3628 cm⁻¹, and are left out of the lines, the total and the shares."]}, "run_times": {"this_property": ["r²SCAN+rVV10 finite-difference Γ-point phonons with their ground state (38 atoms, 24 k-points): 18 min on 16 vCPUs (Intel Xeon).", "r²SCAN DFPT permittivity and Born charges with their ground state (38 atoms, 24 k-points, further k-points of its own for the field's response): 56 s on 16 vCPUs (Intel Xeon).", "r²SCAN DFPT Raman tensors and χ⁽²⁾ with their ground state (38 atoms, 18 k-points, 40-point k-mesh for the density and further k-points of its own for the field's response): 3.2 min on 16 vCPUs (Intel Xeon).", "Together these used 5.9 vCPU-hours."]}}